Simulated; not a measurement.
{"formula": "Co5Ru", "space_group": "Cm", "property": "orbital make-up of the electronic states", "method": {"name": "r²SCAN, with Löwdin's projections of the states", "program": "our DFT code", "known_error": "In our tests on 61 crystals, our DFT code and VASP agreed within 0.05 eV on a centre and 1 point on a share nine times in ten, but another choice of orbitals often changes a share by 10 to 60% of itself, and typically moves a centre by 0.1 eV, or by 0.3 for an early metal's d and 0.7 for a metal's p."}, "notes": ["Our DFT code projects the states on free atoms' orbitals, made orthogonal by Löwdin's method, and our own script averages over energy, so counts and shares are approximate.", "A shell's centre is the mean energy of the middle 80% of its filled states, over all its element's atoms, and its marks are the means around their 10% and 90% points. Its count includes its share of the bonds, so a formally empty shell has one too.", "Energies are from the Fermi level, and states are counted down to −12 eV. A shell may have gaps between its marks, so its centre is a mean and needn't be a level. Weight in a distant band can pull a mark far out, and the centre too.", "Densities of states are of both spins, and are converged to about 5%, except beside narrow peaks and in dips. Those at the Fermi level are averaged over about 0.1 eV, so beside a steep edge they take in its tail.", "The rest of the states lies in shells that aren't named, such as most elements' outer s, or in no orbital, as between the atoms. Most metals' empty p shells aren't projected on, so their neighbours' counts and shares take in part of that weight.", "The remaining notes are on the crystal's structure and ground state.", "r²SCAN puts the magnetic metals Cr, Fe and Co too low in energy beside many of their compounds, so one that has been made can seem unstable, most of all where that element is among its competing phases.", "r²SCAN can give a metal moments that are too large, or that the real one lacks, and can choose the wrong order."], "values": {"filled_shells": {"Co 3d": {"electrons_per_atom": 7.7, "centre_eV": -2.68, "lower_mark_eV": -4.8, "upper_mark_eV": -0.7}, "Ru 4d": {"electrons_per_atom": 7.4, "centre_eV": -3.12, "lower_mark_eV": -5.5, "upper_mark_eV": -0.6}}, "states_at_the_fermi_level_per_eV_per_atom": 0.65, "mean_states_per_eV_per_atom_in_ranges_from_the_fermi_level": {"−1.5 to 0 eV": 1.36, "−0.3 to 0 eV": 0.76, "0 to 0.3 eV": 0.8, "0 to 1.5 eV": 1.08}, "shares_at_the_fermi_level_percent": {"Co 3d": 75, "Ru 4d": 15, "the rest": 10}, "states_at_the_fermi_level_per_eV_per_atom_of_its_element": {"Co 3d": 0.58, "Ru 4d": 0.59}}, "structure": {"cell": {"a": 9.32, "b": 2.535, "c": 5.953, "beta": 105.35}, "sites": [["Co", "2a", 0, 0, 0], ["Co", "2a", 0.0502, 0, 0.5936], ["Co", "2a", 0.3433, 0, 0.6574], ["Co", "2a", 0.3896, 0, 0.2773], ["Co", "2a", 0.6718, 0, 0.3357], ["Ru", "2a", 0.7179, 0, 0.934]], "relaxed_in": "r²SCAN", "starting_structure": "a calculated one from the Alexandria database"}, "ground_state": {"method": "r²SCAN", "program": "our DFT code", "energy_above_hull_meV_per_atom": 114, "magnetic_order": "ferromagnetic"}, "notes_on_the_results": {"notes": ["Within 1.5 eV of the Fermi level the density of states, per eV and atom and averaged over about 0.1 eV, is highest (1.73) at −0.70 eV. Within 1.5 eV of the Fermi level it is lowest (0.65) at the Fermi level."]}, "run_times": {"this_property": ["Our DFT code, r²SCAN single point with density of states (6 atoms, 1,176 k-points, 8,748-point k-mesh for the density of states, spin-polarised): 1.8 min on 16 vCPUs (AMD EPYC)."]}}